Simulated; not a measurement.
{"formula": "Zr3SnC", "space_group": "Cmcm", "property": "electric field gradients and quadrupole couplings", "method": {"name": "r²SCAN", "program": "dft", "known_error": "In our tests on 74 crystals, 83 quadrupole couplings of various elements lay typically 10% from the measured ones, and within 25% four times in five, though small ones can be far off."}, "notes": ["The gradients are for atoms at rest. Vzz is the tensor's principal value of largest size. A coupling is the size of eQVzz/h, for the isotope's tabulated quadrupole moment Q (Stone, IAEA, INDC(NDS)-0833, 2021). A site's number counts its element's sites in the structure's order.", "Spin–orbit coupling is left out, which can move the gradients at and beside Sn. In our tests it moved some heavy elements' by next to nothing, and Bi's in Bi₂Se₃ by over half."], "caution": "Some of these results are doubtful; see the notes after them.", "values": {"sites": {"Zr1": {"Vzz_1e21_V_per_m2": 16.4, "asymmetry": 0.61, "Vzz_axis": "along b", "isotope": "91Zr", "quadrupole_coupling_size_MHz": 70.0, "highest_NQR_line_MHz": 19.8}, "Zr2": {"Vzz_1e21_V_per_m2": 7.13, "asymmetry": 0.38, "Vzz_axis": "at 85° to its shortest bond (to C)", "isotope": "91Zr", "quadrupole_coupling_size_MHz": 30.4, "highest_NQR_line_MHz": 8.86}, "Sn": {"Vzz_1e21_V_per_m2": 16.7, "asymmetry": 0.52}, "C": {"Vzz_1e21_V_per_m2": 0.18, "asymmetry": 0.95}}}, "structure": {"cell": {"a": 3.459, "b": 11.978, "c": 9.185}, "sites": [["Zr", "4c", 0, 0.0403, 0.25], ["Zr", "8f", 0, 0.3772, 0.0422], ["Sn", "4c", 0, 0.7471, 0.25], ["C", "4a", 0, 0, 0]], "relaxed_in": "r²SCAN", "starting_structure": "a calculated one from the Open Quantum Materials Database"}, "ground_state": {"method": "r²SCAN", "program": "dft", "energy_above_hull_meV_per_atom": 0, "magnetic_order": "none"}, "notes_on_the_results": {"notes": ["At Sn and C, a coarser mesh of k-points may change the gradient by up to a quarter, or by 0.04 × 10²¹ V/m² where it is small.", "Where the asymmetry is near 1, Vzz's sign and axis say little."]}, "run_times": {"this_property": ["r²SCAN single point with electric field gradients, 2 runs (10 atoms): 13 s (2,240 k-points) and 13 s (1,080 k-points) on 16 vCPUs (AMD EPYC)."]}}